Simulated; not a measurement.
{"formula": "Cs3Re3S4I4", "space_group": "Fm-3m", "property": "pair of antisites", "of": {"defect": "Cs and Re on each other's sites", "ends_as": "another defect, in which an exchanged atom lies far from the site that it was given", "charge": 0}, "method": {"name": "r²SCAN+rVV10 supercell, relaxed in a fixed cell", "program": "dft", "known_error": "It wasn't checked against measurement; in our tests larger cells changed it by up to 0.52 eV, and may change it by more where the two atoms aren't neighbours or leave their sites."}, "notes": ["Two nearby atoms of unlike elements, from among Cs and Re, were exchanged in a supercell of 84 atoms that repeats every 11.2 Å, and all atoms were relaxed in the fixed cell.", "Only the neutral defect was calculated, though in a crystal with a gap a charged one may cost less.", "The values leave out spin–orbit coupling.", "The remaining notes are on the crystal's structure and ground state.", "The gap in r²SCAN+rVV10 is typically 20 to 30% too narrow, by our tests.", "With spin–orbit coupling a gap in r²SCAN+rVV10 is usually too narrow, so it needn't be nearer the real one than the gap without."], "caution": "The crystal's structure or ground state is in some doubt; see the notes after the results.", "values": {"energy_to_exchange_two_nearby_atoms_eV": 10.28}, "structure": {"cell": {"a": 15.795}, "sites": [["Cs", "24d", 0, 0.25, 0.25], ["Re", "24e", 0.1159, 0, 0], ["S", "32f", 0.1076, 0.1076, 0.1076], ["I", "8c", 0.25, 0.25, 0.25], ["I", "24e", 0.2928, 0, 0]], "relaxed_in": "r²SCAN+rVV10", "starting_structure": "a measured one from the Crystallography Open Database"}, "ground_state": {"method": "r²SCAN+rVV10", "program": "dft", "energy_above_hull_meV_per_atom": 0, "magnetic_order": "none"}, "notes_on_the_results": {"notes": ["The pair is Cs–Re (4.48 Å), whose exchange takes 10.28 eV.", "The exchanged Re ends 2.3 Å and the exchanged Cs ends 1.6 Å from the site that it was given, so the energy is that of what the swap turns into, and not of a plain pair of antisites. The distances that shorten by 0.4 Å or more, to under 3.6 Å, are 3 I–Re from 3.97 to 2.73 Å, 1 I–Re from 4.01 to 2.85 Å and 2 I–I from 4.63 to 3.55 Å. In all, 1 Re, 1 Cs and 4 I move by 0.6 to 2.3 Å.", "The exchanged atoms' moments: Re +3.2 μB, against +0.0 on its own site. Each is counted in a sphere whose size follows the atom's shortest bond, so part of a change can come from that. It has a moment of 4.00 μB. The crystal's gap in r²SCAN+rVV10 is 2.68 eV, and the swap leaves 1.0 electrons in it, about 0.3 eV above the valence band, and 6.0 electrons in it, about 1.0 eV above the valence band (from 0.7 to 1.3 eV in this cell), and 4.0 empty states in it, about 2.0 eV above the valence band (from 1.8 to 2.2 eV in this cell). Further empty levels lie down to about 0.2 eV under the conduction band, and further filled levels lie up to about 0.3 eV above the valence band.", "A learned potential (PET-OMat) gave DFT its first guess, and found no other low minimum by pushing the atoms around this pair, leaving aside any in which it goes back.", "The remaining notes are on the crystal's structure and ground state.", "The ground state's band edges weren't searched for again with spin–orbit coupling, so its gap with that may be too wide."]}, "run_times": {"this_property": ["The learned potential PET-OMat, relaxations of a supercell with an antisite pair (84 atoms, 1 defect position): 2.2 min on 16 vCPUs (AMD EPYC).", "r²SCAN+rVV10 relaxation in a fixed cell, 3 runs (84 atoms, 4 k-points): from 2.8 min (14 steps) to 8.6 min (spin-polarised, 9 steps) on 16 vCPUs, summing to 20 min.", "r²SCAN+rVV10 single point, 2 runs (84 atoms, spin-polarised): 2.8 min (4 k-points) and 2.8 min (9 k-points) on 16 vCPUs.", "r²SCAN+rVV10 single point, 2 runs (28 atoms): 30 s (12 k-points) and 41 s (27 k-points) on 4 vCPUs (Intel Xeon).", "Together these used 7.4 vCPU-hours.", "Its runs, timed or not, include those on the perfect crystal."]}}